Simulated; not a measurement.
{"formula": "TaMnRuSn", "space_group": "F-43m", "property": "band gap under pressure", "method": {"name": "r²SCAN, from cells of slightly less and more volume with the shape and atoms relaxed, at 0 K", "program": "dft", "known_error": "In our tests of r²SCAN on nine mostly stiff crystals without moments, the gap's dE/d ln V was on average 1.0 eV from the measured one and its dE/dP 7 meV per GPa, though a soft crystal's error per GPa can be many times that."}, "notes": ["The slopes leave out spin–orbit coupling, which can change them.", "The remaining notes are on the crystal's structure and ground state.", "In an intermetallic compound, boride, carbide or silicide of a transition metal, the gap in r²SCAN can be too wide as well as too narrow."], "caution": "Some of these results are doubtful; see the notes after them.", "values": {"gap_slope_with_pressure_meV_per_GPa": -6.7, "gap_slope_with_log_volume_eV": 1.59, "least_direct_gap_slope_with_log_volume_eV": -0.41, "hydrostatic_bulk_modulus_GPa": 235}, "structure": {"cell": {"a": 6.237}, "sites": [["Ta", "4a", 0, 0, 0], ["Mn", "4c", 0.25, 0.25, 0.25], ["Ru", "4d", 0.75, 0.75, 0.75], ["Sn", "4b", 0.5, 0.5, 0.5]], "relaxed_in": "r²SCAN", "starting_structure": "a calculated one from the Open Quantum Materials Database"}, "ground_state": {"method": "r²SCAN", "program": "dft", "energy_above_hull_meV_per_atom": 93, "band_gap_eV": 0.17, "band_gap_with_spin_orbit_eV": 0.1, "magnetic_order": "none"}, "notes_on_the_results": {"notes": ["With 1% less and more volume (steps of 0.01 in ln V), and the shape and atoms relaxed, the pressure changes by +2.41 and −2.30 GPa, which is a bulk modulus of 235 GPa.", "The r²SCAN gap changes by −16 meV when squeezed and by +16 meV when stretched, so dE/d ln V is 1.59 eV and dE/dP is −6.7 meV per GPa.", "The least direct gap changes by +4 meV when squeezed and by −4 meV when stretched, so its dE/d ln V is −0.41 eV and its dE/dP is 1.7 meV per GPa.", "A slope of under 1 eV in the volume is within the method's error, so even its sign is unsure."]}, "run_times": {"this_property": ["r²SCAN relaxation in a fixed cell, 3 runs (4 atoms, 9×9×9 k-mesh, 1 step): 7 to 8 s each on 4 vCPUs (AMD EPYC), summing to 22 s.", "r²SCAN single point with band energies, 2 runs (4 atoms, 7×7×7 k-mesh, bands at 73 k-points): 8 s each on 4 vCPUs (AMD EPYC).", "Together these used 2.5 vCPU-minutes."]}}